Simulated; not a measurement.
{"formula": "BiGaAl2S6", "space_group": "C2/c", "property": "refractive index and optical absorption", "method": {"name": "r²SCAN with spin–orbit coupling, by independent particles, with the shift that would give HSE06's gap without the coupling, and without excitons, local fields or phonons", "program": "dft", "known_error": "In our tests it missed 15 measured gaps of compounds of Tl, Pb or Bi by 0.4 eV on average, mostly too low, and eight refractive indices were 4% too high."}, "notes": ["Each transition is smeared by 0.1 eV, which limits how well an onset is placed.", "Local fields would lower the index and the absorption most for light polarised perpendicular to its layers. In our tests on four layered semiconductors, that index less the one within the layers was 0.2 to 0.6 too high, so a large birefringence may be half the real one, and a small one many times too small or of the wrong sign.", "The remaining notes are on the crystal's structure and ground state.", "Without spin–orbit coupling, the gap in r²SCAN+rVV10 of a compound of Pb, Bi or Po can be far wider than the real one, as it is in PbTe and Bi₂Te₃.", "With spin–orbit coupling a gap in r²SCAN+rVV10 is usually too narrow, so it needn't be nearer the real one than the gap without."], "values": {"refractive_index_at_long_wavelengths": 2.46, "electronic_permittivity": 6.04, "refractive_index_at_589_nm": 2.7, "refractive_index_at_589_nm_by_polarisation": {"at 12° from a": 2.57, "along b": 2.66, "at 10° from c": 2.86}, "birefringence_at_long_wavelengths": 0.173, "birefringence_at_589_nm": 0.288, "abbe_number": null, "onset_of_direct_absorption_at_1_per_μm_eV": 2.38, "onset_above_band_gap_eV": 0.0, "onset_of_direct_absorption_at_10_per_μm_eV": 2.93, "direct_absorption_at_589_nm_per_μm": 0, "efficiency_of_an_ideal_solar_cell_0.5_μm_thick_by_direct_absorption_percent": 14.6}, "structure": {"cell": {"a": 12.534, "b": 12.477, "c": 6.73, "beta": 112.03}, "sites": [["Bi", "4e", 0, 0.0899, 0.25], ["Ga", "4e", 0, 0.8161, 0.25], ["Al", "8f", 0.0802, 0.4148, 0.1289], ["S", "8f", 0.1195, 0.43, 0.4915], ["S", "8f", 0.1253, 0.2528, 0.0636], ["S", "8f", 0.1287, 0.0685, 0.688]], "relaxed_in": "r²SCAN+rVV10", "starting_structure": "a calculated one from the Alexandria database"}, "ground_state": {"method": "r²SCAN+rVV10", "program": "dft", "energy_above_hull_meV_per_atom": 82, "magnetic_order": "none"}, "notes_on_the_results": {"notes": ["Every transition is moved up by 0.43 eV, which without the coupling would make the least direct gap 3.02 eV, as in HSE06. The coupling narrows r²SCAN's least direct gap by 0.64 eV, to 1.94 eV, which the shift makes 2.38 eV. The band gap is taken as 2.38 eV too, since the change in r²SCAN's would leave the one in HSE06 at 2.39 eV, above that direct gap.", "The polarisations' onsets lie close together: their spread, from where one reaches 1 per μm to where all do, is 0.01 eV.", "Up to 9 eV, the mean ε₂, smoothed, has peaks of 6.4 at 4.4 eV and 7.5 at 6.0 eV.", "The mean index rises by 0.3012 from 656 to 486 nm, for an Abbe number of 5.7, which doesn't count, since the crystal absorbs at or near those wavelengths.", "Sunlight (AM1.5G) offers 7.8 mA/cm² above the band gap of 2.38 eV, of which a film 500 nm thick on a mirror, with no reflection at its front, absorbs 7.6. With only the radiative loss of a perfect absorber with that gap, a film's efficiency would be 14.6%.", "Without the coupling, by the same functional and shift, absorption would reach 1 per μm at 3.11 eV, which is 0.18 eV above its band gap of 2.93 eV; the spread between polarisations would be 0.25 eV; the index at 589 nm would be 2.57; the Abbe number would be 11.6; a film's efficiency would be 3.4%."]}, "run_times": {"this_property": ["r²SCAN single point (20 atoms, 24 k-points): 11 s on 4 vCPUs (AMD EPYC).", "r²SCAN single point (20 atoms, 90 k-points): 9 s on 16 vCPUs (AMD EPYC).", "r²SCAN single point with band energies (20 atoms, 24 k-points, bands at 68 k-points): 17 s on 16 vCPUs (AMD EPYC).", "r²SCAN single point with band energies (20 atoms, 24 k-points, bands at 10 k-points): 18 s on 4 vCPUs (AMD EPYC).", "HSE06 single point with band energies (20 atoms, 24 k-points, bands at 4 k-points): 35 s on 32 vCPUs (AMD EPYC).", "r²SCAN+SOC single point with band energies (20 atoms, 24 k-points, with a search for the band edges over many further k-points): 24 s on 16 vCPUs (AMD EPYC).", "r²SCAN+SOC single point with independent-particle optics (20 atoms, 75 k-points, 600-point k-mesh for the optics, 180 empty bands): 33 min on 32 vCPUs (AMD EPYC).", "r²SCAN single point with independent-particle optics (20 atoms, 75 k-points, 600-point k-mesh for the optics, 90 empty bands): 3.7 min on 16 vCPUs (AMD EPYC).", "r²SCAN single point with independent-particle optics (20 atoms, 40 k-points, 90 empty bands): 22 min on 4 vCPUs (AMD EPYC).", "Together these used 21 vCPU-hours."]}}